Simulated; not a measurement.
{"formula": "Fe4CuAl5", "space_group": "P4/mmm", "property": "plasma frequency and Fermi velocity", "method": {"name": "r²SCAN", "program": "The DFT code and BoltzTraP2 26.3.1", "known_error": "In our tests on 28 metals, its plasma frequencies missed the measured ones by 13% in the median and were mostly too high, most of all in the magnets Fe and FeSn, at 1.7 and 2.6 times the measured."}, "notes": ["BoltzTraP2 interpolated the bands from 225 irreducible k-points. The sums over the Fermi surface are at 300 K, without spin–orbit coupling. The plasma frequency is Drude's, unscreened. All electrons are taken to have one mean free path λ, which isn't calculated. Correlations that make electrons heavier are left out.", "These are the figures of the magnetic order that is given, and can change much with that order.", "The remaining notes are on the crystal's structure and ground state.", "r²SCAN puts the magnetic metals Cr, Fe and Co too low in energy beside many of their compounds, so one that has been made can seem unstable, most of all where that element is among its competing phases.", "r²SCAN can give a metal moments that are too large, or that the real one lacks, and can choose the wrong order."], "caution": "The crystal's structure or ground state is in some doubt; see the notes after the results.", "values": {"plasma_frequency_eV": 3.42, "rms_fermi_velocity_1e5_m_per_s": 3.84, "resistivity_times_mean_free_path_1e-16_ohm_m2": 17.2, "lowest_plasma_frequency_eV": 1.55, "highest_plasma_frequency_eV": 4.04, "resistivity_times_mean_free_path_along_best_axis_1e-16_ohm_m2": 12.3, "resistivity_times_mean_free_path_along_worst_axis_1e-16_ohm_m2": 83.1}, "structure": {"cell": {"a": 2.973, "c": 14.007}, "sites": [["Fe", "2g", 0, 0, 0.2032], ["Fe", "2g", 0, 0, 0.4052], ["Cu", "1a", 0, 0, 0], ["Al", "1d", 0.5, 0.5, 0.5], ["Al", "2h", 0.5, 0.5, 0.1071], ["Al", "2h", 0.5, 0.5, 0.3007]], "relaxed_in": "r²SCAN", "starting_structure": "a calculated one from the Alexandria database"}, "ground_state": {"method": "r²SCAN", "program": "dft", "energy_above_hull_meV_per_atom": 40, "magnetic_order": "antiferromagnetic"}, "notes_on_the_results": {"notes": ["The plasma frequency is 4.04 eV in the ab plane and 1.55 along c, with a root mean square of 3.42. On their own k-mesh, these sums have 0.38 states per eV and atom at the Fermi level.", "The resistivity times λ is 12.3 × 10⁻¹⁶ Ω m² in the ab plane and 83.1 along c, with a harmonic mean of 17.2.", "The remaining notes are on the crystal's structure and ground state.", "Another structure of this formula, one from Alexandria in space group P4/mmm too, with much the same sites but 4% larger in volume, lies 19 meV per atom below the crystal."]}, "run_times": {"this_property": ["r²SCAN single point with band energies, 5 runs (20 atoms, 392 k-points, spin-polarised): from 21 s (bands at 44 k-points) to 72 s (bands at 320 k-points) on 16 vCPUs (AMD EPYC), summing to 4.0 min.", "BoltzTraP2, band interpolation and Boltzmann transport, 3 runs (20 atoms, 22 bands): from 5 s (44 irreducible k-points) to 7 s (225 irreducible k-points) on 4 vCPUs (AMD EPYC), summing to 18 s.", "Together these used 64 vCPU-minutes."]}}